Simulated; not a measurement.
{"formula": "MgMn5Ti(PO4)6", "space_group": "P1", "property": "orbital make-up of the electronic states", "method": {"name": "r²SCAN+U (U = 1.7 eV on Mn and 1.4 eV on Ti), with Löwdin's projections of the states", "program": "our DFT code", "known_error": "In our tests on eleven compounds of Cr to Ni, VASP's U, which acts on other orbitals than our DFT code's, gave the d states 1 to 9 points more of the valence edge, in one made the lowest empty state another band's, and moved the d states' centre up by up to 0.4 eV and the anion's p down by up to 0.6 in the five where those were compared, while another choice of orbitals often changes a share by 10 to 60% of itself."}, "notes": ["Our DFT code projects the states on free atoms' orbitals, made orthogonal by Löwdin's method, and our own script averages over energy, so counts and shares are approximate.", "A shell's centre is the mean energy of the middle 80% of its filled states, over all its element's atoms, and its marks are the means around their 10% and 90% points. Its count includes its share of the bonds, so a formally empty shell has one too.", "What a shell has below the lowest energy that is counted, as in the 2s bands of N, O and F, is left out, so its count can be short.", "Energies are from the valence-band top, and states are counted down to −12 eV. A shell may have gaps between its marks, so its centre is a mean and needn't be a level. Weight in a distant band can pull a mark far out, and the centre too.", "The U lowers the filled states of the shell that it acts on and raises the empty ones, so these figures depend on its size.", "The shares of the highest filled and the lowest empty state are means over any states that are degenerate with them. Those within 0.3 eV can differ, since a flatter band nearby can outweigh that state.", "The rest of the states lies in shells that aren't named, such as most elements' outer s, or in no orbital, as between the atoms. Most metals' empty p shells aren't projected on, so their neighbours' counts and shares take in part of that weight.", "The remaining notes are on the crystal's structure and ground state.", "In our tests on oxides of divalent Mn or Ni, the gap in r²SCAN with a U was mostly too narrow, by up to 1.8 eV.", "r²SCAN+U can choose the wrong magnetic order, or give one to a crystal that really has none."], "caution": "The crystal's structure or ground state is in some doubt; see the notes after the results.", "structure": {"cell": {"a": 8.553, "b": 8.668, "c": 8.596, "alpha": 61.07, "beta": 88.7, "gamma": 61.44}, "sites": [["Mg", "1a", -0.0064, 0.0082, 0.0014], ["Mn", "1a", 0.1909, 0.6866, 0.4018], ["Mn", "1a", 0.4802, 0.0634, 0.4294], ["Mn", "1a", 0.6492, 0.7542, 0.861], ["Mn", "1a", 0.7257, 0.5322, 0.2518], ["Mn", "1a", 0.9383, 0.2269, 0.62], ["Ti", "1a", 0.2921, 0.4395, 0.8345], ["P", "1a", 0.0939, 0.5394, 0.1377], ["P", "1a", 0.2072, 0.9226, 0.6279], ["P", "1a", 0.3785, 0.9697, 0.1293], ["P", "1a", 0.6095, 0.2266, 0.6423], ["P", "1a", 0.6648, 0.2653, 0.1205], ["P", "1a", 0.9016, 0.5322, 0.6367], ["O", "1a", 0.0369, 0.1231, 0.4664], ["O", "1a", 0.0715, 0.5515, 0.6318], ["O", "1a", 0.09, 0.7025, 0.1689], ["O", "1a", 0.1425, 0.9433, 0.7923], ["O", "1a", 0.1702, 0.5548, 0.9662], ["O", "1a", 0.2173, 0.3257, 0.3081], ["O", "1a", 0.2362, 0.7331, 0.6318], ["O", "1a", 0.2291, 0.9167, 0.1758], ["O", "1a", 0.286, 0.1997, 0.9664], ["O", "1a", 0.387, 0.9204, 0.6248], ["O", "1a", 0.4172, 0.3875, 0.6374], ["O", "1a", 0.4792, 0.9369, 0.2972], ["O", "1a", 0.517, 0.8356, 0.0636], ["O", "1a", 0.5274, 0.3335, 0.9507], ["O", "1a", 0.5865, 0.0632, 0.635], ["O", "1a", 0.5818, 0.2107, 0.2844], ["O", "1a", 0.6635, 0.3506, 0.4761], ["O", "1a", 0.6658, 0.4611, 0.0686], ["O", "1a", 0.7452, 0.6974, 0.6548], ["O", "1a", 0.7707, 0.1091, 0.8086], ["O", "1a", 0.8612, 0.5268, 0.464], ["O", "1a", 0.8515, 0.0813, 0.1611], ["O", "1a", 0.8955, 0.5961, 0.0817], ["O", "1a", 0.9481, 0.3084, 0.7907]], "relaxed_in": "r²SCAN+U (U = 1.7 eV on Mn and 1.4 eV on Ti)", "starting_structure": "a calculated one from the Materials Project"}, "values": {"filled_shells": {"Mn 3d": {"electrons_per_atom": 5.1, "centre_eV": -3.06, "lower_mark_eV": -6.1, "upper_mark_eV": -0.9}, "Ti 3d": {"electrons_per_atom": 1.9, "centre_eV": -4.98, "lower_mark_eV": -8.3, "upper_mark_eV": -2.0}, "P 3p": {"electrons_per_atom": 1.0, "centre_eV": -6.18, "lower_mark_eV": -7.5, "upper_mark_eV": -3.2}, "O 2p": {"electrons_per_atom": 5.1, "centre_eV": -4.0, "lower_mark_eV": -7.5, "upper_mark_eV": -1.4}}, "shares_within_0.3_eV_of_the_valence_band_top_percent": {"Mn 3d": 57, "O 2p": 35, "Ti 3d": 1, "P 3p": 1, "the rest": 6}, "shares_within_0.3_eV_of_the_conduction_band_bottom_percent": {"Mn 3d": 54, "O 2p": 38, "P 3p": 2, "the rest": 6}, "shares_of_the_highest_filled_state_percent": {"Mn 3d": 56, "O 2p": 37, "P 3p": 1, "the rest": 6}, "shares_of_the_lowest_empty_state_percent": {"Mn 3d": 55, "O 2p": 36, "P 3p": 2, "the rest": 7}, "other_spins_edge_below_the_valence_band_top_eV": 0.37, "other_spins_edge_above_the_conduction_band_bottom_eV": 1.36, "top_and_bottom_have_opposite_spins": true}, "ground_state": {"method": "r²SCAN+U", "program": "our DFT code", "energy_above_hull_meV_per_atom": 73, "magnetic_order": "ferrimagnetic", "kind_of_order_is_decided_in_this_method": false}, "notes_on_the_results": {"notes": ["The remaining notes are on the crystal's structure and ground state.", "The magnetic order is undecided, since the lowest states are too close to rank with confidence.", "The gap depends on the order: in r²SCAN+U and on the same k-points, another state, with opposed spins and no net moment, has a gap that is 0.10 eV wider.", "The electrons with a U may settle in several states, and this is the lowest that a search found in this cell."]}, "run_times": {"this_property": ["Our DFT code, r²SCAN+U single point with density of states (37 atoms, 4×4×4 k-mesh, 576-point k-mesh for the density of states, spin-polarised): 12 min on 16 vCPUs (AMD EPYC)."]}}